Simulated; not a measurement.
{"formula": "LaScCu2", "space_group": "P4/mmm", "property": "vacancy", "of": {"defect": "Cu vacancy", "charge": 0}, "method": {"name": "r²SCAN supercell, relaxed in a fixed cell", "program": "dft", "known_error": "In 25 pure metals the vacancy's energy was 0.3 eV from the measured one on average and up to 1.1 eV off; no alloy or metallic compound was checked, and of magnetic compounds only two oxides, whose O vacancies were 0.3 and 0.9 eV too high."}, "notes": ["It is in a supercell of 48 atoms that repeats every 10.4 Å.", "In the compound the chemical potential of Cu is at most its element's, and wherever it is lower, the vacancy costs less by as much."], "caution": "Some of these results are doubtful; see the notes after them.", "structure": {"cell": {"a": 3.37, "c": 7.096}, "sites": [["La", "1a", 0, 0, 0], ["Sc", "1b", 0, 0, 0.5], ["Cu", "2h", 0.5, 0.5, 0.3044]], "relaxed_in": "r²SCAN", "starting_structure": "a calculated one from the Alexandria database"}, "values": {"formation_energy_with_its_atom_put_in_its_element_eV": 0.97, "the_same_with_no_atom_moved_eV": 1.05, "element_as": "fcc Cu (space group Fm-3m)", "change_of_net_moment_muB": 0.0}, "ground_state": {"method": "r²SCAN", "program": "dft", "energy_above_hull_meV_per_atom": 42, "magnetic_order": "none"}, "notes_on_the_results": {"notes": ["Relaxing moves the nearest atoms: 4 Sc by between 0.12 Å inwards and 0.12 Å outwards; 1 Cu by 0.06 Å outwards; 4 La by between 0.30 Å inwards and 0.16 Å outwards.", "One Cu lies 7.1 Å away, about as far as the supercell reaches, yet its bond to one La, which is 5.7 Å from the defect, goes from 3.22 to 3.08 Å. So the distortion may be that of the defect and its copies together, and a lone one's may differ. A learned potential (PET-OMat) gave DFT its first guess, and found no other low minimum by pushing the atoms around this vacancy. From the undistorted crystal, DFT reached the same energy."]}, "run_times": {"this_property": ["The learned potential PET-OMat, relaxations of a supercell with a vacancy (47 atoms, 1 defect position): 32 s on 16 vCPUs (AMD EPYC).", "r²SCAN relaxation in a fixed cell, 3 runs (3×3×3 k-mesh): from 2.5 min (48 atoms, 5 steps) to 6.8 min (47 atoms, 10 steps) on 16 vCPUs (Intel Xeon), summing to 15 min.", "r²SCAN single point, 7 runs: from 27 s (4 atoms, 2,160 k-points) to 10 min (47 atoms, 180 k-points) on 16 vCPUs (Intel Xeon), summing to 33 min.", "r²SCAN single point (4 atoms, 324 k-points): 15 s on 4 vCPUs (Intel Xeon).", "Together these used 13 vCPU-hours.", "Its runs, timed or not, include those on the perfect crystal, but not any shared ones behind its element's energy."]}}